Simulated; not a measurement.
{"material": "amorphous Nb₀.₉Er₀.₁O₁.₇₅N₀.₄₄ on 4H-SiC", "family": "amorphous insulators on GaN and silicon carbide", "design": {"channel": "4H-SiC", "host": "Nb", "guest": "Er", "share": 0.1, "nitrogen": 0.2}, "what": "one cell of amorphous Nb₀.₉Er₀.₁O₁.₇₅N₀.₄₄", "formula": "Er3Nb29N14O56", "method": "Quenched from the melt with the learned potential PET-MAD, which also gave the vibrations, and relaxed with its cell in r²SCAN (our DFT code). The gap with vibrations is from one snapshot, so its difference from the gap at rest is noisy. A gap is at Γ. It passes over one filled level for every 20 anions, and up to as many empty ones that are spread over fewer than ten atoms. The optical permittivity is from r²SCAN in VASP.", "check_against_measurements": {"summary": "Barriers for holes were compared with 18 photoemission values from three groups, mostly of simple oxides on GaN. A change of insulator within one group's values was 0.63 eV off, against 1.03 eV for predicting no change, but among the metal oxides alone it was hardly better than predicting no change. Barriers for electrons failed the same check (1.6 eV off, no better than no change), and oxynitrides, the interface's own dipole and the other properties are unchecked.", "properties": {"barrier for holes": {"bar": "missed, with an error in a change of 0.63 eV, where 0.5 was allowed and predicting no change gives 1.03", "least_change_taken_as_resolved": "0.65 eV"}}, "failed": {"barrier for electrons": "an error in a change of 1.63 eV, against a bar of 0.50 and 1.60 for predicting no change"}}, "known_limit": "Against 12 measured cases on GaN and SiC, ten of this method's conduction edges were within about 0.8 eV, as often high as low. MgO's was about 3 eV too low, and that of an oxide of Al and Ti 1.5 eV too high. So a change in the barrier for electrons between insulators was no better than predicting none. Where our DFT code holds a lanthanide's 4f shell in the core, it uses pslibrary's PAW files with an added f projector. That projector was set by agreement with VASP, so a repeat in VASP isn't wholly independent.", "caveats": ["The learned potential treated Er as Y. DFT has Er with its 4f shell in the core, so the edges leave out any 4f levels.", "By our own rule, a cell is partly crystallised if its cations' strongest Bragg peak is over half a perfect crystal's. Glassy ones have 0.15 to 0.4 of it, and some lie between.", "The hybrid's gaps of these glasses can miss those of real films by about 2 eV either way. Silica's is 9.9 eV against a measured 8.9 (Afanas'ev and Stesmans, 2000), and MgO's barriers on GaN are 2.3 eV for holes and 0.1 for electrons, against a measured 1.2 and 2.8 (Supardan and colleagues, 2019)."], "quench_ps": 14.7, "partly_crystallised": false, "gap_ev": {"r2scan": 2.87, "hse06": 3.689, "dielectric_dependent_pbe0": 4.131, "dielectric_dependent_pbe0_with_vibrations": 3.824}, "cations": {"Er": {"anions_around": 6.667, "median_bond_angstrom": 2.319}, "Nb": {"anions_around": 5.483, "median_bond_angstrom": 1.975}}, "largest_force_left_ev_angstrom": 0.052, "structure_from_learned_potential": {"lattice_angstrom": [[11.797, 0.0, 0.0], [0.0, 11.797, 0.0], [0.0, 0.0, 11.797]], "sites_fractional": [["O", 0.9821, 0.4952, 0.2692], ["Nb", 0.974, 0.377, 0.3719], ["Nb", 0.9297, 0.0709, 0.7835], ["Nb", 0.8551, 0.8295, 0.3015], ["O", 0.6029, 0.478, 0.5616], ["O", 0.086, 0.6042, 0.0592], ["O", 0.8269, 0.5698, 0.9891], ["Nb", 0.7514, 0.4516, 0.6026], ["Nb", 0.6767, 0.1655, 0.6218], ["O", 0.8336, 0.7914, 0.1545], ["O", 0.5969, 0.0407, 0.0193], ["N", 0.0227, 0.6324, 0.7993], ["Nb", 0.6342, 0.1939, 0.0454], ["Nb", 0.0892, 0.7047, 0.9397], ["O", 0.8062, 0.1528, 0.7124], ["O", 0.4192, 0.4434, 0.8724], ["O", 0.1593, 0.1303, 0.3179], ["O", 0.5829, 0.255, 0.8937], ["Nb", 0.1916, 0.9734, 0.6434], ["O", 0.1743, 0.4103, 0.7851], ["Nb", 0.4501, 0.9392, 0.3062], ["Er", 0.171, 0.2236, 0.8158], ["O", 0.1751, 0.8078, 0.7067], ["O", 0.3563, 0.2115, 0.8144], ["N", 0.561, 0.3239, 0.3779], ["O", 0.6167, 0.0218, 0.6512], ["O", 0.4424, 0.0966, 0.298], ["O", 0.1064, 0.8517, 0.1934], ["O", 0.9269, 0.051, 0.9348], ["Nb", 0.7054, 0.2301, 0.3621], ["N", 0.8678, 0.2563, 0.3131], ["O", 0.2151, 0.5663, 0.6451], ["Nb", 0.5414, 0.8843, 0.016], ["N", 0.3819, 0.8539, 0.0389], ["O", 0.2037, 0.3702, 0.0769], ["N", 0.6864, 0.1032, 0.4662], ["N", 0.497, 0.9044, 0.4565], ["Nb", 0.328, 0.541, 0.7787], ["O", 0.9937, 0.7599, 0.3685], ["O", 0.7696, 0.7275, 0.8314], ["N", 0.9765, 0.3789, 0.0284], ["O", 0.0231, 0.2144, 0.4495], ["Nb", 0.1148, 0.4228, 0.6311], ["O", 0.8636, 0.9269, 0.7343], ["O", 0.9495, 0.7814, 0.9634], ["O", 0.2477, 0.0896, 0.5424], ["Nb", 0.9857, 0.131, 0.3077], ["O", 0.7311, 0.8971, 0.3734], ["O", 0.2419, 0.6386, 0.8788], ["Er", 0.3424, 0.8144, 0.8415], ["O", 0.1443, 0.9088, 0.4877], ["N", 0.6427, 0.1764, 0.2257], ["Nb", 0.4816, 0.2486, 0.2531], ["N", 0.7878, 0.2267, 0.0308], ["O", 0.2536, 0.0598, 0.1124], ["O", 0.1749, 0.8405, 0.9604], ["O", 0.6492, 0.7622, 0.0274], ["N", 0.9511, 0.7571, 0.5962], ["O", 0.7505, 0.3021, 0.5347], ["Nb", 0.2252, 0.5353, 0.399], ["N", 0.0834, 0.0562, 0.7291], ["O", 0.9684, 0.2434, 0.8414], ["O", 0.932, 0.985, 0.3259], ["O", 0.0076, 0.1352, 0.1478], ["O", 0.6931, 0.8134, 0.5987], ["Nb", 0.909, 0.6428, 0.4766], ["Nb", 0.4598, 0.4015, 0.5069], ["Nb", 0.1864, 0.2149, 0.1463], ["Nb", 0.8019, 0.7182, 0.9961], ["N", 0.1373, 0.3962, 0.4545], ["O", 0.9653, 0.4251, 0.6688], ["Nb", 0.1589, 0.8319, 0.3507], ["O", 0.5185, 0.2991, 0.1051], ["O", 0.4143, 0.6605, 0.7469], ["Nb", 0.4702, 0.3085, 0.796], ["O", 0.5196, 0.868, 0.8646], ["Nb", 0.086, 0.6854, 0.6639], ["O", 0.7542, 0.428, 0.7545], ["O", 0.2189, 0.6997, 0.4066], ["Nb", 0.2004, 0.2179, 0.463], ["O", 0.0614, 0.5851, 0.5182], ["O", 0.3956, 0.4153, 0.6622], ["Nb", 0.8135, 0.7812, 0.6909], ["N", 0.382, 0.5113, 0.4331], ["O", 0.3465, 0.2792, 0.4585], ["O", 0.5504, 0.2611, 0.6539], ["O", 0.5477, 0.8905, 0.1989], ["O", 0.2098, 0.5188, 0.251], ["O", 0.3159, 0.9669, 0.7323], ["Nb", 0.9452, 0.2151, 0.0078], ["O", 0.8732, 0.4711, 0.4644], ["O", 0.3222, 0.2616, 0.2155], ["O", 0.7996, 0.6891, 0.3708], ["Nb", 0.638, 0.9392, 0.5057], ["Nb", 0.0808, 0.4524, 0.128], ["Er", 0.9131, 0.4496, 0.854], ["N", 0.3008, 0.8802, 0.2739], ["O", 0.7999, 0.6138, 0.6042], ["O", 0.1552, 0.265, 0.6249], ["O", 0.0818, 0.3131, 0.2407], ["O", 0.1343, 0.1924, 0.9923], ["Nb", 0.2442, 0.9055, 0.1109]]}, "structure_after_r2scan": {"lattice_angstrom": [[11.819, 0.056, 0.11], [0.056, 11.905, -0.385], [0.11, -0.385, 11.39]], "sites_fractional": [["O", 0.9875, 0.5077, 0.3005], ["Nb", 0.9814, 0.3617, 0.3857], ["Nb", 0.9248, 0.0655, 0.7781], ["Nb", 0.8539, 0.8249, 0.3014], ["O", 0.6078, 0.4817, 0.5787], ["O", 0.0804, 0.5912, 0.0383], ["O", 0.8308, 0.5674, 0.98], ["Nb", 0.7609, 0.451, 0.6107], ["Nb", 0.6679, 0.1675, 0.6379], ["O", 0.8167, 0.793, 0.1516], ["O", 0.5983, 0.0363, 0.0112], ["N", 0.0344, 0.6573, 0.7796], ["Nb", 0.6287, 0.1888, 0.0511], ["Nb", 0.0872, 0.7101, 0.9342], ["O", 0.7976, 0.151, 0.7267], ["O", 0.4351, 0.4749, 0.8788], ["O", 0.1621, 0.1334, 0.3129], ["O", 0.5769, 0.2568, 0.9033], ["Nb", 0.196, 0.9832, 0.6357], ["O", 0.1202, 0.412, 0.8031], ["Nb", 0.4454, 0.9363, 0.3067], ["Er", 0.1601, 0.2303, 0.8141], ["O", 0.1952, 0.8184, 0.6736], ["O", 0.341, 0.2472, 0.8413], ["N", 0.5716, 0.3212, 0.3912], ["O", 0.6059, 0.0268, 0.6673], ["O", 0.4288, 0.0923, 0.3037], ["O", 0.1121, 0.8367, 0.1811], ["O", 0.9303, 0.0497, 0.933], ["Nb", 0.7057, 0.2184, 0.371], ["N", 0.8732, 0.2389, 0.3282], ["O", 0.2198, 0.5604, 0.6482], ["Nb", 0.5419, 0.8825, 0.0032], ["N", 0.3811, 0.8556, 0.0282], ["O", 0.1977, 0.3731, 0.0793], ["N", 0.6801, 0.0973, 0.4762], ["N", 0.4919, 0.9037, 0.4607], ["Nb", 0.3458, 0.5619, 0.7733], ["O", 0.9956, 0.7395, 0.3394], ["O", 0.7857, 0.7275, 0.8194], ["N", 0.9678, 0.3778, 0.046], ["O", 0.0343, 0.2139, 0.4593], ["Nb", 0.1106, 0.4287, 0.6352], ["O", 0.8733, 0.9222, 0.7184], ["O", 0.9474, 0.7798, 0.9711], ["O", 0.261, 0.0899, 0.5336], ["Nb", 0.9899, 0.1174, 0.316], ["O", 0.7332, 0.8935, 0.3824], ["O", 0.2503, 0.6522, 0.8746], ["Er", 0.3376, 0.8313, 0.8272], ["O", 0.1344, 0.9213, 0.4666], ["N", 0.6337, 0.1632, 0.2342], ["Nb", 0.4751, 0.2436, 0.2731], ["N", 0.7826, 0.2192, 0.0417], ["O", 0.25, 0.0593, 0.1093], ["O", 0.1704, 0.8489, 0.9488], ["O", 0.6426, 0.7561, 0.008], ["N", 0.9601, 0.7536, 0.563], ["O", 0.7469, 0.2958, 0.551], ["Nb", 0.2292, 0.5345, 0.4115], ["N", 0.0786, 0.0675, 0.7136], ["O", 0.9618, 0.2441, 0.8478], ["O", 0.936, 0.9727, 0.3257], ["O", 0.0084, 0.131, 0.1528], ["O", 0.6944, 0.81, 0.597], ["Nb", 0.9142, 0.6184, 0.437], ["Nb", 0.4704, 0.4091, 0.5174], ["Nb", 0.1845, 0.214, 0.1481], ["Nb", 0.7987, 0.7135, 0.9861], ["N", 0.1526, 0.388, 0.4534], ["O", 0.9562, 0.4121, 0.6456], ["Nb", 0.1583, 0.8168, 0.3451], ["O", 0.5132, 0.2945, 0.1245], ["O", 0.4242, 0.6775, 0.73], ["Nb", 0.4655, 0.325, 0.8156], ["O", 0.5152, 0.8723, 0.8474], ["Nb", 0.0949, 0.6973, 0.6342], ["O", 0.7674, 0.4371, 0.7668], ["O", 0.2047, 0.6996, 0.4434], ["Nb", 0.2187, 0.22, 0.4598], ["O", 0.0613, 0.5624, 0.5211], ["O", 0.3892, 0.4163, 0.6716], ["Nb", 0.8244, 0.7711, 0.6704], ["N", 0.3874, 0.5109, 0.4409], ["O", 0.3665, 0.2787, 0.4479], ["O", 0.5415, 0.2673, 0.666], ["O", 0.5471, 0.891, 0.1935], ["O", 0.2096, 0.5322, 0.257], ["O", 0.304, 0.992, 0.747], ["Nb", 0.9401, 0.2159, 0.0175], ["O", 0.8548, 0.4554, 0.4477], ["O", 0.3154, 0.2637, 0.2211], ["O", 0.7955, 0.6813, 0.3633], ["Nb", 0.6309, 0.9371, 0.5182], ["Nb", 0.079, 0.4611, 0.1342], ["Er", 0.9313, 0.4361, 0.8593], ["N", 0.3004, 0.8662, 0.2714], ["O", 0.8162, 0.6079, 0.5922], ["O", 0.1779, 0.2763, 0.6266], ["O", 0.0739, 0.32, 0.245], ["O", 0.129, 0.191, 0.9916], ["Nb", 0.2434, 0.9049, 0.104]]}, "run_times": ["r²SCAN and HSE06 on the channel's crystal in our DFT code (8 atoms): 8 s on 16 vCPUs (Intel Xeon).", "melt, quench and vibrations of the glass with PET-MAD, 6 runs (102 atoms): 1,256 to 2,113 s each on 4 vCPUs (AMD EPYC).", "r²SCAN relaxation of the glass in our DFT code, 6 runs (102 atoms): 345 to 819 s each on 16 vCPUs (Intel Xeon).", "levels of the glass in our DFT code, once with HSE06 and twice with dielectric-dependent PBE0, 6 runs (102 atoms): 449 to 739 s each on 16 vCPUs (Intel Xeon).", "melt and quench of the insulator on the channel with PET-MAD, 10 runs (274 atoms): 526 to 1,353 s each on 16 vCPUs (AMD EPYC, Intel Xeon).", "r²SCAN relaxation of the stack in our DFT code, 10 runs (370 atoms): 293 to 1,108 s each on 16 vCPUs (Intel Xeon)."]}